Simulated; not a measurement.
{"formula": "CaU2O7", "space_group": "R-3m", "property": "Bader charges", "method": {"name": "r²SCAN, with Bader's analysis of the density", "program": "our DFT code", "known_error": "In our tests on over 100 crystals, our DFT code's and VASP's mean charges of an element differed by 0.01 e in the median, and by about 0.3 e at most, in perchlorates, where our DFT code's match a calculation with all the electrons."}, "notes": ["Sites are numbered by element in the order of the structure's list, and are given only where an element's atoms differ by 0.05 e or more.", "A Bader charge is not an oxidation state: in a salt it's usually smaller, and in an alloy it also counts how the atoms share the space.", "Our own script averages the atoms' charges, and gives any maximum of the density on a bond between two like atoms of a non-metal or metalloid to those atoms.", "The values leave out spin–orbit coupling.", "The remaining notes are on the crystal's structure and ground state.", "Where empty 5f levels set the gap, that in r²SCAN can be far narrower than a hybrid functional's, and we haven't tested it against measurement.", "With spin–orbit coupling a gap in r²SCAN is usually too narrow, so it needn't be nearer the real one than the gap without."], "structure": {"cell": {"a": 3.829, "c": 30.154}, "sites": [["Ca", "3a", 0, 0, 0], ["U", "6c", 0, 0, 0.4319], ["O", "3b", 0, 0, 0.5], ["O", "6c", 0, 0, 0.0806], ["O", "6c", 0, 0, 0.2202], ["O", "6c", 0, 0, 0.3662]], "relaxed_in": "r²SCAN", "starting_structure": "a calculated one from the Alexandria database"}, "values": {"mean_charges_e": {"Ca": 1.63, "U": 3.02, "O": -1.09}, "charges_of_unlike_sites_e": {"O1": -0.99, "O2": -1.12, "O3": -1.06, "O4": -1.16}, "mean_basin_volumes_Å3": {"Ca": 11.3, "U": 13.6, "O": 12.7}}, "ground_state": {"method": "r²SCAN", "program": "our DFT code", "energy_above_hull_meV_per_atom": 33, "magnetic_order": "none"}, "run_times": {"this_property": ["Our DFT code, r²SCAN single point with Bader charges (10 atoms, 432 k-points): 26 s on 4 vCPUs (Intel Xeon)."]}}